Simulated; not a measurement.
{"formula": "Sc3Ga4", "space_group": "I4/mmm", "property": "optical response and colour of a metal", "method": {"name": "r²SCAN", "program": "dft", "known_error": "In our tests on 21 metals, its reflectance near 633 nm missed the measured one by 4 percentage points in the median, but by 19 to 28 in copper, TiN and AuAl₂, and in an earlier test by 38 in VN."}, "notes": ["The spectrum is that of independent particles, without local fields or spin–orbit coupling. The free electrons' damping isn't calculated, but taken as 0.1 eV. The transitions between bands are smeared by 0.1 eV, and their lifetimes, which would smooth peaks and dips, are left out.", "A reflectance is a flat surface's at normal incidence, and the colour is that of its mirror reflection in daylight. They and ε are means over polarisations. The film is free-standing and has that mean ε, and the sunlight is AM1.5G. The sphere is far smaller than the wavelength, and a value for a range is a mean over photon energy. The dip is the lowest clear local minimum from 390 to 750 nm, and its place is only rough.", "The lowest plasmon is taken as the first energy at which ε₁ rises through zero with an ε₂ under 2, or under 5 if that zero is sharp. The strongest peak of energy loss can lie far higher. Over 8 eV ε₁ often grazes zero, so the plasmon can be many eV wide, and another zero could have counted. Its energy hasn't been tested against measurement."], "values": {"unscreened_plasma_energy_of_free_electrons_eV": 4.3, "least_unscreened_plasma_energy_over_polarisations_eV": 4.2, "polarisation_of_plasmon_and_onset": "none, as they are those of the mean ε", "lowest_plasmon_eV": 14.21, "interband_onset_eV": null, "reflectance_percent": {"450 nm": 50, "550 nm": 47, "633 nm": 48, "650 nm": 49}, "permittivity_at_633_nm": {"ε1": 0.68, "ε2": 15}, "dip_in_reflectance": {"wavelength_nm": 520, "reflectance_percent": 44}, "interband_ε2": {"0.5 eV": 39, "0.75 eV": 16, "1 eV": 19, "1.25 eV": 25, "1.5 eV": 22, "2 eV": 15, "3 eV": 11, "5 eV": 12}, "colour_CIELAB": {"L*": 74, "a*": 3, "b*": -3, "C*": 4}, "sunlight_absorbed_by_an_opaque_piece_percent": 45, "daylight_through_a_10_nm_film_percent": 30, "width_of_hyperbolic_range_eV": 0.0, "absorption_of_a_small_sphere_in_water_um2_per_um3": {"400 to 700 nm": 17, "700 to 1350 nm": 6.4}, "mean_interband_ε2_from_800_to_2500_nm": 22}, "structure": {"cell": {"a": 6.638, "c": 6.059}, "sites": [["Sc", "2a", 0, 0, 0], ["Sc", "4d", 0, 0.5, 0.25], ["Ga", "8h", 0.3034, 0.3034, 0]], "relaxed_in": "r²SCAN", "starting_structure": "a calculated one from the Alexandria database"}, "ground_state": {"method": "r²SCAN", "program": "dft", "energy_above_hull_meV_per_atom": 56, "magnetic_order": "none"}, "notes_on_the_results": {"notes": ["The free electrons' plasma energy is 4.30 eV (4.2 across c and 4.5 along c). The mean ε₁ first rises through zero at 1.01 eV, but with an ε₂ of 21 that is too damped to count as a plasmon. The lowest zero that is sharp, or has little loss, is the plasmon at 14.21 eV.", "Up to 8 eV, the mean ε₂ of the transitions between bands has a local peak of 25 at 1.3 eV. It is already over 1 at 0.3 eV, the lowest energy that is looked at, so no onset is given. A clear window, in which it stays under 1 just above the plasmon, is looked for only where the plasmon lies under 5 eV.", "At 633 nm, by axis, ε is 1.3 + 14i across c and −0.55 + 17i along c. Depending on the polarisation, it reflects 46% across c and 52% along c, a contrast of 5 points by the unrounded values.", "The absorption of a small sphere of it in water has no strong, clear peak between 0.5 and 5 eV, but rises to 43 μm² per μm³ by 5 eV. The sphere's plasmon needs ε₁ near −3.5 and a small ε₂.", "From 3.68 eV to 4.71 eV, ε₁ is negative for one polarisation and positive for another, and that is the widest of several such stretches. But to count as hyperbolic it has to be larger in size than ε₂ in both, and no such range is 0.05 eV wide. Within that stretch it comes nearest at 3.92 eV, where ε is 2.7 + 12i across c and −2.6 + 12i along c.", "The remaining notes are on the crystal's structure and ground state.", "Another structure of this formula, one from Alexandria in space group Immm, lies 27 meV per atom below the crystal."]}, "run_times": {"this_property": ["r²SCAN single point with independent-particle optics (7 atoms, 8×8×8 k-mesh, 99 bands, k·p interpolation between the k-points): 64 s on 4 vCPUs (Intel Xeon)."]}}